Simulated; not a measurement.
{"formula": "Zr8Pd3Zn", "space_group": "P4/mmm", "property": "surface energy and work function", "of": {"face": "(0 0 1)", "termination": "half a plane of Pd, with Zr at 1.70 Å, Zr at 3.73 Å, Pd at 5.43 Å, Zr at 7.13 Å, Zr at 9.18 Å and Zn at 10.89 Å beneath it as cut"}, "method": {"name": "r²SCAN on a slab", "program": "dft", "known_error": "In our r²SCAN tests, work functions were 0.2 eV too low on average and up to 0.7 (37 faces of 16 crystals), and five elements' mean surface energies within 21% of measurement; compounds' are untested."}, "notes": ["The surface stress is rough: in our test on one face of a metal, it went from 0.8 to 1.9 N/m with the mesh and the thickness.", "The cut leaves half of one plane on each side, and a face that ends in a whole plane can have very different values.", "The cut breaks 36.2 Zr–Pd (2.90 Å), 18.1 Pd–Pd (3.32 Å) and 9.0 Zr–Zr (3.40 Å) bonds per nm², for the two new faces together.", "The slab is bare and stoichiometric. A learned potential (PET-OMat) chose its cut and starting positions, from which r²SCAN relaxed it. A reconstruction may have been missed, and no other thickness was tried."], "structure": {"cell": {"a": 3.325, "c": 21.784}, "sites": [["Zr", "2g", 0, 0, 0.171], ["Zr", "2g", 0, 0, 0.3276], ["Zr", "2h", 0.5, 0.5, 0.0781], ["Zr", "2h", 0.5, 0.5, 0.4215], ["Pd", "1a", 0, 0, 0], ["Pd", "2h", 0.5, 0.5, 0.2492], ["Zn", "1b", 0, 0, 0.5]], "relaxed_in": "r²SCAN", "starting_structure": "a guess, made by putting other elements into another crystal's structure, and relaxing or resizing it with learned potentials", "slab": {"atoms": 24, "thickness_A": 21.8, "surface_cell": {"a": 4.7, "b": 4.7, "gamma": 90.0}}}, "values": {"surface_energy_J_per_m2": 1.67, "work_function_eV": 4.28, "tensile_surface_stress_averaged_over_directions_N_per_m": 1.2, "outer_atoms_move_out_from_slab_middle_A": {"Pd": -0.32}}, "ground_state": {"method": "r²SCAN", "program": "dft", "energy_above_hull_meV_per_atom": 0, "magnetic_order": "none"}, "notes_on_the_results": {"notes": ["Another cut of this face gives 1.71 J/m², as the mean of its two sides."]}, "run_times": {"this_property": ["The learned potential PET-OMat, first guess at the structure, which DFT may not use (12 atoms): 8 s on 4 vCPUs (Intel Xeon).", "The learned potential PET-OMat, screening and relaxations of candidate slabs, 3 runs (at most 112 atoms): from 58 s (1 face) to 3.5 min (15 faces) on 16 vCPUs, summing to 5.5 min.", "r²SCAN relaxation in a fixed cell, 7 runs (cell with vacuum): from 15 s (24 atoms, 64 k-points, 4 steps) to 5.5 min (48 atoms, 22 k-points, 8 steps) on 16 vCPUs, summing to 19 min.", "r²SCAN single point (12 atoms, 289 k-points, cell with vacuum): 84 s on 4 vCPUs (Intel Xeon).", "r²SCAN single point, 11 runs: from 7 s (12 atoms, 867 k-points) to 3.6 min (96 atoms, 34 k-points, cell with vacuum) on 16 vCPUs, summing to 14 min.", "Together these used 10 vCPU-hours.", "These runs were for 7 cuts of its faces together."]}}